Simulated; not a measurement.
{"formula": "Na3MnTi2Se6", "space_group": "P-1", "property": "magnetic ground state among collinear orders", "method": {"name": "r²SCAN", "program": "dft", "known_error": "On insulators without a U in our tests, it told rightly whether a magnet has a net moment or is an antiferromagnet in 124 of 135, missed measured ordered moments by 0.4 μB on average, and gave an order to 9 of 22 that really have none. Its competing phases and elements may have used any of our builds. Put on one zero, their energies agreed within 0.13 meV per atom in nine of ten, but about one magnetic run in fifty ended in another state."}, "notes": ["The moments are spins alone, and a site's is that within a sphere whose radius is about 0.4 of its atom's shortest bond."], "caution": "Some of these results are doubtful; see the notes after them.", "structure": {"cell": {"a": 6.596, "b": 6.599, "c": 7.196, "alpha": 81.4, "beta": 72.17, "gamma": 60.42}, "sites": [["Na", "1a", 0, 0, 0], ["Na", "2i", 0.3499, 0.3207, 0.9982], ["Mn", "1f", 0.5, 0, 0.5], ["Ti", "2i", 0.1545, 0.6518, 0.4991], ["Se", "2i", 0.0804, 0.3452, 0.7256], ["Se", "2i", 0.2253, 0.0016, 0.2942], ["Se", "2i", 0.4314, 0.6576, 0.7063]], "relaxed_in": "r²SCAN", "starting_structure": "a calculated one from the Alexandria database"}, "values": {"magnetic_order": "ferromagnetic", "kind_of_order_is_decided_in_this_method": false, "net_moment_μB_per_formula_unit": 6.0, "magnetisation_T": 0.27, "site_moments_μB": {"Mn": 4.35, "Ti": 0.55}, "list_of_orders_from_another_structure_or_filling": [{"order": "parallel spins", "energy_meV_per_magnetic_atom": 0}, {"order": "spins opposed in half of the Ti–Ti pairs at 3.76 Å, none of the Mn–Ti pairs at 3.76 Å, half of the Ti–Ti pairs at 7.15 Å and none of the Mn–Mn pairs at 7.18 Å", "energy_meV_per_magnetic_atom": 0.6}, {"order": "spins opposed in none of the Ti–Ti pairs at 3.76 Å, none of the Mn–Ti pairs at 3.76 Å, half of the Ti–Ti pairs at 7.15 Å and half of the Mn–Mn pairs at 7.18 Å", "energy_meV_per_magnetic_atom": 0.7}, {"order": "Mn opposed to Ti (spins opposed in none of the Ti–Ti pairs at 3.76 Å, all of the Mn–Ti pairs at 3.76 Å, none of the Ti–Ti pairs at 7.15 Å and none of the Mn–Mn pairs at 7.18 Å) (0.4 μB on Ti)", "energy_meV_per_magnetic_atom": 7.7}, {"order": "spins opposed in all of the Ti–Ti pairs at 3.76 Å, none of the Mn–Ti pairs at 3.76 Å, none of the Ti–Ti pairs at 7.15 Å and all of the Mn–Mn pairs at 7.18 Å (0.4 μB on Ti)", "energy_meV_per_magnetic_atom": 22}]}, "ground_state": {"method": "r²SCAN", "program": "dft", "energy_above_hull_meV_per_atom": 3}, "notes_on_the_results": {"notes": ["By their coarse meshes of k-points, the list's energies can be several meV off.", "The runs in the list of orders had another structure, spin state or filling of the orbitals than the ground state, so their energies don't measure the coupling of its spins.", "The crystal's relaxation began in space group C2/m with 12 atoms in the primitive cell, and didn't keep that symmetry.", "The magnetic order is undecided, since the lowest states are too close to rank with confidence. One of them has opposed spins and no net moment, and the values are for another.", "This is the lowest state found from 14 collinear starts. The list's distances and energies, per Mn or Ti atom, are from rougher runs with fewer k-points, on the structure to which parallel spins first relaxed. With the two compared states relaxed and with the full k-points, the best other state lies 0.7 meV per Mn or Ti atom higher. The gap depends on the order: in r²SCAN and on the same k-points, another state, with opposed spins and no net moment, has a gap that is 0.12 eV wider. The list leaves out further states, from +0.7 up. In the list, the states at 0, +0.7, +7.7 and +22 are metals.", "Parallel spins gain 32 meV per Mn or Ti atom by a distortion that changes the crystal's symmetry, to which an opposed order led, and the comparison allows for that.", "Without a U, the gap in r²SCAN of a compound with moments on an open d shell can be several times too narrow."]}}